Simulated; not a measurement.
{"property": "adsorption energy", "adsorbate": "SiMe2(NMe2)2", "adsorbate_name": "bis(dimethylamino)dimethylsilane", "adsorbate_formula": "C6H18N2Si", "surface": "bare anatase TiO₂(101)", "series": ["Adsorption of SiMe2(NMe2)2 on bare oxides, changing the oxide"], "definition": "The energy of the slab with one adsorbate, less those of the relaxed clean slab and the free adsorbate, so that a negative one means binding. It has no zero-point, thermal or spin–orbit term.", "method": "Plane-wave PAW DFT, with a dipole correction and Gaussian smearing of 0.01 eV, extrapolated to none. r²SCAN+rVV10 relaxed the slabs at a cutoff of 570 eV with the Γ point. rev-vdW-DF2, RPBE-D3, HSE06-D3 and ωB97M-V are self-consistent single points on those structures, at 510 eV (570 for ωB97M-V). D3 is the dftd3 library's, with zero damping for RPBE and Becke–Johnson damping for HSE06. The free adsorbate is in a box, at Γ, relaxed from a conformer that the learned potential OrbMol chose. The DFT code's cutoffs are the middle of a smooth edge, and its single points have its search for lower electronic states. The slab's runs have no spin, and that with the adsorbate was tested for a magnetic state.", "slab": "The slab was cut from the bulk crystal, with 4 corrugated layers, of which the lowest is held. Its back is bare and relaxed. Its cell has 96 O and 48 Ti, and one adsorbate on one side, which is 0.86 per nm².", "search": "The learned potential PET-MAD with D3 and another learned potential proposed poses from 240 starts and 48 further moves. DFT took a few steps in 10 trials, and went on to relax 2. The search was for the whole molecule, and didn't look for its reactions, whose products may lie much lower. Starts were put in contact, so a barrier may lie between the gas and a structure here.", "known_errors": "Against 25 measured energies of small molecules on bare MgO, TiO₂ and ZnO, r²SCAN+rVV10 passed our check. It missed them by 0.12 eV on average (20% of their mean), always binding too strongly, and changes between like cases by 0.08 eV (23%). The other methods' errors in the energies were 9% in rev-vdW-DF2, 17% in RPBE-D3, 24% in HSE06-D3 and 19% in ωB97M-V. None of those adsorbates had Si, so this case counts as unchecked. In 76 adsorptions of molecules on silicon and, less often, its oxide and nitride, mostly weak ones, the mean differences from our values corrected to CCSD(T) were 8% (0.05 eV) for r²SCAN+rVV10, 10% for rev-vdW-DF2, 12% for ωB97M-V, 15% for RPBE-D3 and 17% for HSE06-D3. In 70 random cases, two searches that were at least as thorough as this one differed by over 0.05 eV in five (by up to 1.2 eV, or about 50%), and in a sixth only one of them found a minimum with the molecule whole. So a lower structure is missed in a few per cent or more. In 25 cases, 1.3 to 2 times the area moved the energy by 0.02 eV on average (1%), and 0.19 at most. In 27 cases on nine crystalline faces, a slab half as thick again moved it by 0.01 eV on average (1%) and 0.08 at most, but on rutile TiO₂(110) the thickness moved it by up to 0.3 eV (12%).", "adsorption_energy_eV": {"r²SCAN+rVV10": -1.56, "rev-vdW-DF2": -1.27, "RPBE-D3": -1.42, "HSE06-D3": -1.68, "ωB97M-V": -1.67}, "agreement": "The 5 functionals agree on the sign. They span 0.41 eV, or 26% of r²SCAN+rVV10's value.", "log10_of_the_desorption_rate_per_s": {"about": "Only an estimate, which takes the binding energy for the barrier. Its prefactor of 1e16 per second is assumed, and could be off by two or three powers of ten. Each 0.1 eV of error in the energy is about another, and r²SCAN+rVV10 mostly binds too strongly, so the true rate is probably higher, and may lie outside the range. A reaction may come first.", "150 °C": {"r²SCAN+rVV10": -3, "range_over_the_functionals": [-4, 1]}, "300 °C": {"r²SCAN+rVV10": 2, "range_over_the_functionals": [1, 5]}}, "in_r²SCAN+rVV10": {"geometry": {"about": "A bond here is a distance within 0.4 Å of the sum of two covalent radii, or 0.3 Å with H.", "binding": "2 of its N are each bonded to 1 Ti of the surface.", "bonds_to_the_surface": {"adsorbate N (which had bonds to 2 C and 1 Si) to surface Ti (which had bonds to 5 O)": {"ang": [2.42, 2.43], "bond_index_ICOBI": [0.27, 0.27]}}, "height_of_its_lowest_N_over_the_outermost_O_ang": 1.68, "its_most_changed_bonds_free_and_adsorbed_ang": {"Si–N": [[1.724, 1.819], [1.724, 1.819]], "C–N": [[1.445, 1.49], [1.445, 1.49], [1.448, 1.485], [1.448, 1.485]], "Si–C": [[1.871, 1.855], [1.871, 1.876]]}, "largest_move_in_the_slab_but_for_H_ang": {"Ti": 0.2}, "shortest_distance_to_its_periodic_images_ang": 4.1}, "parts_of_the_energy_eV": {"straining_the_slab": 0.53, "straining_the_adsorbate": 0.8, "between_its_periodic_images_without_the_slab": 0.0, "joining_the_two_in_those_shapes": -2.89}, "rVV10's_term_within_the_whole_eV": -0.74, "bader_charges_e": {"net_on_the_adsorbate's_atoms": 0.18, "at_its_closest_bonds_before_and_after": {"adsorbate N (which had bonds to 2 C and 1 Si)": [-1.53, -1.46], "surface Ti (which had bonds to 5 O)": [2.29, 2.32]}}, "dipole_of_the_free_adsorbate_debye": 0.06, "shift_of_the_vacuum_level_on_adsorption_eV": -1.33, "other_relaxed_structures": [{"binding": "Its H is near enough to the surface's Ti for a long or partial bond.", "closest_bonds": ["adsorbate H (which had bonds to 1 C) to surface Ti (which had bonds to 5 O), 2.29 Å"], "energy_from_the_same_zero_eV": -0.85}], "structure": {"about": "In Å, from the slab's nearest atom, with z along the outward normal.", "cell_ang": [[11.325, 0.0, 0.0], [0.0, 10.247, 0.0], [0.0, 0.0, 34.0]], "adsorbate": ["Si -0.01 3.68 2.46", "C -0.01 5.54 2.43", "H -0.91 5.92 2.92", "H 0.84 5.92 2.99", "H 0.03 5.93 1.42", "C -0.01 3.14 4.26", "H 0.87 3.54 4.77", "H -0.01 2.06 4.40", "H -0.89 3.54 4.78", "C 1.77 1.62 2.01", "N 1.54 3.06 1.75", "C 2.67 3.78 2.41", "H 1.76 1.41 3.09", "H 1.02 1.01 1.52", "H 2.74 1.33 1.61", "H 2.69 3.59 3.49", "H 2.62 4.85 2.22", "H 3.60 3.41 1.99", "C -2.70 3.76 2.40", "N -1.56 3.05 1.75", "C -1.77 1.61 2.01", "H -2.66 4.82 2.20", "H -2.70 3.58 3.48", "H -3.62 3.36 1.99", "H -1.00 1.01 1.53", "H -2.73 1.30 1.59", "H -1.78 1.40 3.08"], "nearest_atoms_of_the_slab": ["O 0.00 0.00 0.00", "O -1.91 5.21 0.10", "O 1.92 5.21 0.10", "O -3.80 0.00 0.05", "O 3.80 0.00 0.05", "Ti -1.88 3.52 -0.61", "Ti 1.88 3.52 -0.61", "O -3.79 2.99 -0.50", "O 3.79 2.99 -0.50", "O 0.00 3.03 -0.64", "O 0.00 6.68 -1.33", "O 1.89 1.58 -1.32", "O -1.89 1.58 -1.32", "Ti 0.00 1.20 -1.43", "Ti -3.77 1.19 -1.37", "Ti 3.77 1.19 -1.36", "O 5.66 5.12 0.10", "Ti 1.89 6.29 -1.36", "Ti -1.90 6.29 -1.36", "Ti -5.67 3.51 -0.78", "O 1.89 8.16 -0.60", "Ti 0.00 8.64 -0.86", "O -1.89 8.16 -0.60"]}}, "orbital_levels_from_the_vacuum_eV": {"about": "A thin slab's edges differ from a thick crystal's, and may be those of either face. An empty level within 1.2 eV of the vacuum is left out.", "r²SCAN+rVV10": {"clean_slab_over_the_whole_zone": {"highest_filled": -7.73, "lowest_empty": -4.96}, "free_adsorbate": {"highest_filled": -4.92}, "clean_slab_on_the_mesh": {"highest_filled": -7.85, "lowest_empty": -4.96}, "with_the_adsorbate_on_the_mesh": {"highest_filled": -6.12, "lowest_empty": -3.64, "shares_of_those_on_the_adsorbate": [0.78, 0.0]}}, "HSE06": {"clean_slab_over_the_whole_zone": {"highest_filled": -8.46, "lowest_empty": -4.55}, "free_adsorbate": {"highest_filled": -5.62}, "clean_slab_on_the_mesh": {"highest_filled": -8.58, "lowest_empty": -4.55}, "with_the_adsorbate_on_the_mesh": {"highest_filled": -6.79, "lowest_empty": -3.23, "shares_of_those_on_the_adsorbate": [0.79, 0.0]}}}, "runs_below": "They are those on the slab with its adsorbate, and any that ran out of memory. The references' had like inputs, and are left out with their warnings. The first steps were stopped after six on purpose, which the DFT code can call a failure.", "run_times": ["relaxations with a learned potential, and not DFT (171 atoms): 63 s on one shared H100.", "search for poses with the learned potential PET-MAD-S 1.6.0 and D3 (171 atoms): 2,349 s on 16 vCPUs (AMD EPYC).", "r²SCAN+rVV10 first steps from several poses in the DFT code, 3 runs (171 atoms): 259 to 533 s each on 8 vCPUs (AMD EPYC).", "r²SCAN+rVV10 relaxation, 2 runs (171 atoms): 58 to 447 s each on 8 vCPUs (AMD EPYC).", "run in the DFT code that needed more memory, 2 runs: 221 to 262 s each on 8 vCPUs (AMD EPYC).", "r²SCAN+rVV10 single point, 2 runs (171 atoms): 189 to 318 s each on 16 vCPUs (AMD EPYC, Intel Xeon).", "rev-vdW-DF2 and RPBE single points (171 atoms): 70 s on 8 vCPUs (AMD EPYC).", "HSE06 single point (171 atoms): 17 s on one H200.", "ωB97M-V single point (171 atoms): 30 s on one H200."]}